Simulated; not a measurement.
{"formula": "As2Te3", "space_group": "C2/m", "property": "point defect", "of": {"defect": "Ti on As's site", "site": ["As", "4i", 0.295, 0, 0.8586]}, "method": {"name": "r²SCAN+rVV10 supercell at one k-point, searched from several starting structures in PBEsol, corrected for its size, and set against HSE06's band edges", "program": "VASP 6.6.1, with our DFT code for the band edges and the permittivity, and pydefect 0.10.1 for the correction", "known_error": "Twenty-nine levels of Ti to Cu, nearly all in tetrahedral semiconductors, were 0.2 eV from measured ones on average, but both in gaps of over 3.5 eV were 0.8 too high; formation energies were 0.5 eV off for Schottky and Frenkel pairs, nearly all in halides, and a like calculation of neutral oxygen vacancies was 0.8 eV off. This method failed a later check on 3d metals on a host atom's site, though it would have passed without the cases in Ge. It missed 8 of 35 measured levels, and we allowed at most a fifth. With each missed one put at a band edge, it was off by 19% of the gap on average, and a guess of mid-gap by 23%. That leaves out 10 more, which it hadn't been run for. Of the 19 in hosts other than Ge it missed 1, and was off by 10%, against that guess's 24%."}, "notes": ["Each charge's spin was chosen at a k-point that splits degenerate levels, and in PBEsol unless another came close there, so a higher one may be the true one. Only the nearest neighbours are listed, so longer bonds may be left out. An element's sites are numbered in the order in which the structure lists them.", "The remaining notes are on the crystal's structure and ground state.", "Without spin–orbit coupling, a narrow gap in r²SCAN+rVV10 of a compound of Sb, Te, Hg or Tl can be too wide as well as too narrow.", "With spin–orbit coupling a gap in r²SCAN+rVV10 is usually too narrow, so it needn't be nearer the real one than the gap without."], "caution": "Some of these results are doubtful; see the notes after them.", "values": {"stable_charges": null, "transition_levels": null, "formation_energy_with_fermi_level_at_valence_band_top_eV": null, "formation_energy_with_fermi_level_in_mid_gap_eV": null}, "structure": {"cell": {"a": 14.624, "b": 4.022, "c": 9.994, "beta": 94.77}, "sites": [["As", "4i", 0.1179, 0, 0.4386], ["As", "4i", 0.295, 0, 0.8586], ["Te", "4i", 0.1284, 0, 0.9681], ["Te", "4i", 0.2787, 0, 0.336], ["Te", "4i", 0.465, 0, 0.712]], "relaxed_in": "r²SCAN+rVV10", "starting_structure": "a measured one from the Crystallography Open Database"}, "ground_state": {"method": "r²SCAN+rVV10", "program": "our DFT code", "energy_above_hull_meV_per_atom": 0, "magnetic_order": "none"}, "notes_on_the_results": {"notes": ["Charges from +1 to −3 were calculated, in a supercell of 50 atoms whose images lie 10.0 Å apart. There, at one mean-value k-point, away from Γ, VASP relaxed 61 defect structures with PBEsol, and then, with r²SCAN+rVV10, the best at each charge that the defect held. A relaxation stops, often at its first step in the second functional, once it is predicted to gain under 4 meV more in the first or 8 meV in the second, and that gain is counted. One that runs out of steps may have up to 50 meV left. The size correction (after Kumagai and Oba) uses a static permittivity of 21 to 137 by axis. Each of two sites of As had its own search through the charges. The numbers here are for the site As2, on which the defect costs least in PBEsol at a charge of +1.", "The band edges are HSE06's, by our DFT code, 0.8 eV apart. Aligned by the mean electrostatic potential, HSE06's valence-band top lies 0.13 eV below r²SCAN+rVV10's, and its conduction-band bottom 0.11 eV above r²SCAN+rVV10's, whose gap is 0.52 eV with the supercell's settings. These values leave out spin–orbit coupling, which narrows the ground state's gap by 0.14 eV. Unless it is said below, a deep level stays put while those edges move, so its depth changes by that edge's shift.", "The defect's levels aren't settled, since at a charge of −3 the whole cell rearranged. Started from the same rearrangement, the perfect supercell gains nothing that matters in PBEsol, so the rearrangement is the defect's own, and reaches too far for this cell.", "The study goes on without counting those runs of the defect, so none of the numbers below is settled. As the Fermi level rises through the gap, the defect's charge goes from +1 to 0, then −1. (+1/0) lies 0.62 eV above the valence-band top and 0.14 eV below the conduction-band bottom. (0/−1) lies 0.74 eV above the valence-band top and 0.02 eV below the conduction-band bottom.", "At a charge of +1, it has 6 Te at 2.64 to 2.84 Å, where As had 6 Te at 2.75 to 2.99 Å. At a charge of 0, with one unpaired electron and 71% of the atoms' spin on one Ti, it has 6 Te at 2.75 to 2.84 Å, where As had 6 Te at 2.75 to 2.99 Å. At a charge of −1, it has 6 Te at 2.73 to 2.94 Å and 1 As at 2.85 Å, where As had 6 Te at 2.75 to 2.99 Å, and lies 0.6 Å off the site.", "Formation energy, not settled: 0.09 eV with the Fermi level in mid-gap (−0.29 eV at the valence-band top and 0.31 eV at the conduction-band bottom), under the conditions of growth that favour the defect most, with chemical potentials, counted from the elements at 0 K, of −2.47 eV for Ti and 0.00 eV for As, in equilibrium with elemental As and solid TiTe₂ from the Materials Project. Where the energy is below zero, the defect would form until it had moved the Fermi level.", "At a charge of −1 and −3 at least one starting structure didn't settle, or rearranged the whole cell, and is left out. Where Ti has a partly filled d or f shell, its levels are less sure, since r²SCAN misplaces such a shell. The spin isn't settled, since with two unpaired electrons the charge of −1 lies only about 0.05 eV higher than with none.", "The levels on the other site are only for information, and are from r²SCAN+rVV10's energies, counted from HSE06's valence-band top. On As1 it costs 0.73 eV more in mid-gap, and has (+1/−2) at 0.50 eV.", "These further numbers aren't settled. Another state at a charge of −3 isn't counted, since the whole cell rearranged. If it is counted, then by r²SCAN+rVV10's own states, at +1, 0, −1, −2 and −3, (0/−3) lies 0.04 eV below the conduction-band bottom.", "No functional gave this defect settled charges or levels, so there are none to compare."]}, "run_times": {"this_property": ["Our DFT code, r²SCAN single point, 2 runs (10 atoms): 6 s (40 k-points) and 16 s (120 k-points) on 4 vCPUs.", "Our DFT code, r²SCAN single point with band energies, 2 runs (10 atoms, 96 k-points): 3 s (bands at 26 k-points) and 3 s (bands at 141 k-points) on one H100 GPU.", "Our DFT code, r²SCAN single point with band energies, 2 runs (10 atoms, 96 k-points): 7 s (bands at 86 k-points) and 7 s (bands at 70 k-points) on 16 vCPUs (AMD EPYC).", "Our DFT code, r²SCAN single point with band energies (10 atoms, 81 k-points, bands at 4 k-points): 10 s on 4 vCPUs (Intel Xeon 6975P-C).", "Our DFT code, HSE06 single point with band energies (10 atoms, 60 k-points, bands at 12 k-points): 4.5 min on 16 vCPUs (AMD EPYC).", "Our DFT code, r²SCAN DFPT Γ-point phonons, permittivity and Born charges with their ground state (10 atoms, 120 k-points, 1,120-point k-mesh for the density and further k-points of its own for the field's response): 12 s on one H100 GPU.", "pydefect, finite-size charge corrections, 72 runs: 2 to 4 s each on 4 vCPUs, summing to 3.1 min.", "Its runs, timed or not, include those on the perfect crystal, and any on an element, but not those behind its hull of competing phases."]}}